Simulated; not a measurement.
{"formula": "KAm2NbO6", "space_group": "C2/m", "property": "refractive index and optical absorption", "method": {"name": "r²SCAN by independent particles, moved to HSE06's gap, without excitons, local fields, phonons or spin–orbit coupling", "program": "dft", "known_error": "In our test on PbTe, whose gap spin–orbit coupling nearly closes, this method falsely made it a solar cell of 28% efficiency."}, "notes": ["Spin–orbit coupling, which is left out, splits a partly filled f shell, and may change the gap and this spectrum markedly.", "The onsets share the error of HSE06's gap. We have no test on such magnets, and in our tests on four magnetic dioxides of actinides HSE06 missed the measured gap by 0.3 eV on average.", "The remaining notes are on the crystal's structure and ground state.", "Nearly all the compounds of Am from which the hull is built are copies of like elements' compounds, so a missing competing phase is likelier than usual.", "A partly filled 5f shell has several states in r²SCAN, and a calculation can end in one that is up to 0.1 eV per atom above the lowest, with another gap and another ranking of the magnetic orders. In our tests against measurement, r²SCAN bound trivalent americium too weakly, by about 0.8 eV for each Am atom, and tetravalent by 0.4. So it can make americium divalent where it really isn't.", "The ground state's moments on americium are the spins alone, without the orbital moments that spin–orbit coupling brings. In trivalent americium, the usual kind, the orbital moment cancels the spin, so americium may really have no moment.", "r²SCAN puts the filled 5f levels of americium too high and the empty ones too low, so the real gap may be much wider than r²SCAN's, as it was by 1.5 to 2 eV in our tests of three dioxides.", "The ground state's band edges weren't searched for again with spin–orbit coupling, so its gap with that may be too wide. The ground state's two gaps alone don't show whether spin–orbit coupling has inverted the bands.", "With spin–orbit coupling a gap in r²SCAN is usually too narrow, unless the bands are inverted, so it needn't be nearer the real one than the gap without.", "r²SCAN can choose the wrong magnetic order, or give one to a crystal that really has none."], "caution": "Some of these results are doubtful; see the notes after them.", "structure": {"cell": {"a": 12.511, "b": 5.665, "c": 8.746, "beta": 105.95}, "sites": [["K", "4i", 0.1157, 0, 0.4798], ["Am", "4i", 0.1302, 0, 0.93], ["Am", "4i", 0.4112, 0, 0.796], ["Nb", "4i", 0.3412, 0, 0.2947], ["O", "4g", 0, 0.2494, 0], ["O", "4i", 0.3259, 0, 0.4973], ["O", "8j", 0.0469, 0.2666, 0.7106], ["O", "8j", 0.2354, 0.2361, 0.166]], "relaxed_in": "r²SCAN", "starting_structure": "a guess, made by putting other elements into another crystal's structure, with its cell estimated from like compounds, by learned potentials and a fit to DFT's volumes"}, "values": {"refractive_index_at_long_wavelengths": 2.02, "electronic_permittivity": 4.07, "refractive_index_at_589_nm": 2.07, "refractive_index_at_589_nm_by_polarisation": {"at 45° from c": 2.05, "at 29° from a": 2.07, "along b": 2.08}, "birefringence_at_long_wavelengths": 0.021, "birefringence_at_589_nm": 0.025, "abbe_number": 22, "onset_of_direct_absorption_at_1_per_μm_eV": 3.01, "onset_above_band_gap_eV": 0.05, "onset_of_direct_absorption_at_10_per_μm_eV": 4.76, "direct_absorption_at_589_nm_per_μm": 0, "efficiency_of_an_ideal_solar_cell_0.5_μm_thick_by_direct_absorption_percent": 4.2}, "ground_state": {"method": "r²SCAN", "program": "dft", "energy_above_hull_meV_per_atom": 0, "magnetic_order": "antiferromagnetic"}, "notes_on_the_results": {"notes": ["Spin–orbit coupling takes much of r²SCAN's gap, so this spectrum, which lacks it, may be far from the real one.", "Every transition is moved up by 2.45 eV, which makes the least direct gap 3.01 eV, as in HSE06. The band gap in HSE06 is 2.95 eV, and without phonons nothing is absorbed between the two.", "The transition across r²SCAN's least direct gap is weak: its Kane energy 2|p|²/m is 0.02 eV, as a mean over polarisations. That is summed over the 3 transitions within about 0.03 eV of the lowest. No transition at that point up to 3.0 eV higher has a mean Kane energy of 1 eV.", "The polarisations' onsets lie close together: their spread, from where one reaches 1 per μm to where all do, is 0.06 eV.", "Up to 10 eV, the mean ε₂, smoothed by 0.1 eV, has 5 peaks, of which the lowest in energy and the most prominent are 0.74 at 3.2 eV, 2.1 at 5.9 eV, 3.5 at 7.6 eV and 5.5 at 9.1 eV.", "Sunlight (AM1.5G) offers 2.1 mA/cm² above the band gap of 2.95 eV, of which a film 500 nm thick on a mirror, with no reflection at its front, absorbs 1.7 by direct transitions. With only the radiative loss of a perfect absorber with that gap, a film's efficiency would be 4.2%. That is as uncertain as the absorption near the edge.", "The shift exceeds the gap that it corrects, so the strength of the absorption near the edge is uncertain. Where that absorption is strong, the index is uncertain too, even at long wavelengths. In a magnet one shift for all transitions is crude, and those within an ion's own shell, which colour many such crystals, are missing. With Am, spin–orbit coupling could lower the edge by anything from almost nothing to about 1.2 eV, and no value from this spectrum is corrected for that. If p, d or f levels of Am form a band edge, spin–orbit coupling mixes them, which can brighten a weak or forbidden transition, though not one that parity forbids. r²SCAN misplaces the f levels of Am, so the transitions from or to them are unreliable."]}, "run_times": {"this_property": ["HSE06 single point with band energies, 2 runs (40 atoms, 15 k-points, bands at 6 k-points, spin-polarised): 12 to 14 min each on 32 vCPUs (Intel Xeon).", "PBEsol+U single point, 2 runs (40 atoms, 9 k-points, spin-polarised): 35 s to 1.8 min each on 4 vCPUs (Intel Xeon).", "PBEsol+U search for the lowest filling of the orbitals (40 atoms, 9 k-points, spin-polarised, light settings): 7.0 min on 4 vCPUs (Intel Xeon).", "r²SCAN single point with independent-particle optics, 2 runs (40 atoms, 80 k-points, spin-polarised): 5.0 min (1 k-point for the optics, 168 empty bands) and 1.9 h (241 empty bands, k·p interpolation between the k-points) on 16 vCPUs (Intel Xeon).", "Together these used 47 vCPU-hours."]}}